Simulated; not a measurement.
{"formula": "Cd2MnPuO6", "space_group": "R-3", "property": "band gap", "method": {"name": "HSE06, without phonons or spin–orbit coupling", "program": "dft", "known_error": "We have no test on such magnets, and in our tests on four magnetic dioxides of actinides HSE06 missed the measured gap by 0.3 eV on average."}, "notes": ["The least direct gap is taken within one spin.", "Spin–orbit coupling, which is left out, splits a partly filled f shell, and may change this gap markedly.", "Coordinates of k are in the reciprocal axes of the conventional cell.", "The remaining notes are on the crystal's structure and ground state.", "A partly filled 5f shell has several states in r²SCAN, and a calculation can end in one that is up to 0.1 eV per atom above the lowest, with another gap and another ranking of the magnetic orders.", "r²SCAN puts the filled 5f levels of plutonium too high and the empty ones too low, so the real gap may be much wider than r²SCAN's, as it was by 1.5 to 2 eV in our tests of three dioxides.", "r²SCAN+U can choose the wrong magnetic order, or give one to a crystal that really has none."], "caution": "The crystal's structure or ground state is in some doubt; see the notes after the results.", "structure": {"cell": {"a": 5.483, "c": 14.459}, "sites": [["Cd", "6c", 0, 0, 0.2708], ["Mn", "3a", 0, 0, 0], ["Pu", "3b", 0, 0, 0.5], ["O", "18f", -0.0197, 0.3868, 0.2578]], "relaxed_in": "r²SCAN+U (U = 1.7 eV on Mn)", "starting_structure": "a calculated one from the Alexandria database"}, "values": {"band_gap_eV": 2.43, "gap_type": "indirect", "valence_top_at": "zone-boundary point k = (0.5, 0, 0.5)", "conduction_bottom_at": "zone-boundary point k = (0, 0.5, 1)", "least_direct_gap_eV": 2.49, "least_direct_gap_at": "zone-boundary point k = (0, 0.5, 1)", "band_gap_with_spin_orbit_eV": null, "sizes_of_the_largest_moments_within_atomic_spheres_μB": {"Pu": 3.56, "Mn": 2.75}}, "ground_state": {"method": "r²SCAN+U", "program": "dft", "energy_above_hull_meV_per_atom": 116, "band_gap_eV": 0.75, "band_gap_with_spin_orbit_eV": 0.6, "magnetic_order": "ferromagnetic"}, "notes_on_the_results": {"notes": ["Both edges belong to the majority spin.", "HSE06 with spin–orbit coupling isn't set up here for magnets. The change that the coupling makes in r²SCAN+U would leave a gap of 2.28 eV, but what it does to this partly filled shell there needn't hold in HSE06.", "The remaining notes are on the crystal's structure and ground state.", "The ground state's moments on plutonium are the spins alone, without the orbital moments that spin–orbit coupling brings. The real moments on plutonium, and their order, may be quite different, or they may vanish."]}, "run_times": {"this_property": ["HSE06 single point, 2 runs (10 atoms, 4×4×4 k-mesh, spin-polarised): 61 to 78 s each on 16 vCPUs (Intel Xeon).", "PBEsol+U single point, 2 runs (10 atoms, 25 k-points, spin-polarised): 5 to 6 s each on 4 vCPUs (Intel Xeon).", "PBEsol+U search for the lowest filling of the orbitals (10 atoms, 25 k-points, spin-polarised, light settings): 65 s on 4 vCPUs (Intel Xeon).", "Together these used 42 vCPU-minutes."]}}